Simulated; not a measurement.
{"formula": "Rb3TlNp2Se6", "space_group": "C2/m", "property": "band gap", "method": {"name": "HSE06, without phonons or spin–orbit coupling", "program": "our DFT code", "known_error": "We have no test on such magnets, and in our tests on four magnetic dioxides of actinides HSE06 missed the measured gap by 0.3 eV on average."}, "notes": ["Spin–orbit coupling, which is left out, splits a partly filled f shell, and may change this gap markedly.", "Coordinates of k are in the reciprocal axes of the conventional cell.", "The remaining notes are on the crystal's structure and ground state.", "A partly filled 5f shell has several states in r²SCAN, and a calculation can end in one that is up to 0.1 eV per atom above the lowest, with another gap and another ranking of the magnetic orders.", "The ground state's moments on neptunium are the spins alone, without the orbital moments that spin–orbit coupling brings. The real moments on neptunium, and their order, may be quite different, or they may vanish.", "r²SCAN puts the filled 5f levels of neptunium too high and the empty ones too low, so the real gap may be much wider than r²SCAN's.", "r²SCAN+rVV10 can choose the wrong magnetic order, or give one to a crystal that really has none."], "caution": "Some of these results are doubtful; see the notes after them.", "values": {"band_gap_eV": 1.24, "gap_type": "indirect", "valence_top_at": "zone-boundary point k = (0, 0, 0.5)", "conduction_bottom_at": "zone-boundary point k = (0.5, 0.5, −0.5)", "least_direct_gap_eV": 1.44, "least_direct_gap_at": "zone-boundary point k = (1, 0, −0.5)", "band_gap_with_spin_orbit_eV": null}, "structure": {"cell": {"a": 19.808, "b": 4.304, "c": 9.43, "beta": 105.35}, "sites": [["Rb", "2a", 0, 0, 0], ["Rb", "4i", 0.3491, 0, 0.6604], ["Tl", "2c", 0, 0, 0.5], ["Np", "4i", 0.33, 0, 0.1649], ["Se", "4i", 0.174, 0, 0.6384], ["Se", "4i", 0.1787, 0, 0.052], ["Se", "4i", 0.4702, 0, 0.2409]], "relaxed_in": "r²SCAN+rVV10", "starting_structure": "a calculated one from the Alexandria database"}, "ground_state": {"method": "r²SCAN+rVV10", "program": "our DFT code", "energy_above_hull_meV_per_atom": 16, "band_gap_eV": 0.55, "band_gap_with_spin_orbit_eV": 0.44, "magnetic_order": "antiferromagnetic"}, "repeats": [{"of": "relaxation and ground state", "report": ["Where the record gives no value, any figure that this repeat has for it isn't a value either.", "VASP relaxed Rb₃TlNp₂Se₆ again in r²SCAN+rVV10, from our DFT code's structure but with its own starting spins, with VASP's own PAW files and energies of the elements. Our DFT code's values are in brackets.", "It has space group C2/m, with a = 19.818 Å (19.808 Å), b = 4.306 Å (4.304 Å), c = 9.442 Å (9.430 Å), β = 105.35° (105.35°), and no atom shifted by more than 0.009 Å within the cell.", "Formation energy: −1.475 eV per atom (−1.456).", "Volume: 32.38 Å³ per atom (32.30).", "Gap in r²SCAN+rVV10: 0.60 eV (0.55).", "Net moment: 0.00 μB per formula unit (0.00).", "Largest site moment: 3.01 μB (3.03).", "Magnetism: antiferromagnetic, with no net moment. Spins are parallel out to 4.31 Å, and opposed in all of the Np–Np pairs at 4.37 Å. The spins form alternating (100) layers, 3.1 to 6.5 Å apart. The moments within atomic spheres, whose radii are about 0.4 of each atom's shortest bond and so grow with it, are Np ±3.01, Se1 ±0.06, Se3 ±0.06 μB.", "This is the lowest state found from ten collinear starts. On the structure relaxed from parallel spins, rougher runs with fewer k-points give the states these energies in meV per Np, by the share of Np–Np pairs that are opposed: this order (half at 4.31 Å, all at 7.85 Å and all at 8.12 Å), −52; half at 4.31 Å, all at 7.85 Å and none at 8.12 Å, −51; none at 4.31 Å, all at 7.85 Å and none at 8.12 Å, −9.0; none at 4.31 Å, all at 7.85 Å and all at 8.12 Å, −8.7; parallel, 0. With each relaxed and with the full k-points, this state lies 66 meV per Np below parallel spins. The list leaves out further states, from −0.1 up. In the list, the state at 0 is a metal.", "The fillings of the 5f orbitals in these states weren't compared, so some of the difference between them may not be a coupling of the spins. A test from parallel spins can end in the filling that they have here, and so can't rule that out.", "The gap in HSE06 hasn't been repeated, since VASP can't start from the orbitals that the ground state's state needed."], "run_times": {"this_calculation": ["The learned potential PET-OMat, finite-difference Hessian to precondition DFT's relaxation, 4 runs (12 atoms): 7 to 12 s each on 4 vCPUs, summing to 37 s."]}}], "notes_on_the_results": {"notes": ["HSE06's state is the lower of two that were found with the d or f orbitals filled differently, by 8 meV per atom.", "HSE06 with spin–orbit coupling isn't set up here for magnets. The change that the coupling makes in r²SCAN+rVV10 would leave a gap of 1.13 eV, but what it does to this partly filled shell there needn't hold in HSE06."]}, "run_times": {"this_property": ["Our DFT code, HSE06 single point with band energies, 2 runs (12 atoms, 30 k-points, bands at 7 k-points, spin-polarised): 16 to 52 min each on 16 vCPUs (Intel Xeon).", "Our DFT code, PBEsol+U single point, 2 runs (12 atoms, 10 k-points, spin-polarised): 62 s to 4.6 min each on 4 vCPUs (Intel Xeon).", "Our DFT code, PBEsol+U search for the lowest filling of the orbitals (12 atoms, 10 k-points, spin-polarised, light settings): 7.6 min on 4 vCPUs (Intel Xeon).", "Together these used 19 vCPU-hours."]}}